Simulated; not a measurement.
{"property": "adsorption energy", "adsorbate": "PH3", "adsorbate_name": "phosphine", "adsorbate_formula": "H3P", "surface": "bare tetragonal W₂N(001), of the β-Mo₂N type", "series": ["Adsorption of the hydrides of Si, P, S and Cl on bare tetragonal W₂N(001), of the β-Mo₂N type, changing the element", "Adsorption of PH3 on the bare (100) faces of cubic nitrides and carbides, changing the compound"], "definition": "The energy of the slab with one adsorbate, less those of the relaxed clean slab and the free adsorbate, so that a negative one means binding. It has no zero-point, thermal or spin–orbit term.", "method": "Plane-wave PAW DFT, with a dipole correction and Gaussian smearing of 0.2 eV, extrapolated to none. r²SCAN+rVV10 relaxed the slabs at a cutoff of 570 eV with a shifted 2×2 mesh, and their energies are single points with a Γ-centred 3×3 mesh. rev-vdW-DF2, vdW-DF2 and RPBE each relaxed the lowest structure and its references again, with no search of its own (so a looser form may be lower in it) and with the slab scaled to its own lattice, at 510 eV (570 for vdW-DF2). The free adsorbate is in a box, at Γ with 0.01 eV of smearing. The DFT code's cutoffs are the middle of a smooth edge, and its single points have its search for lower electronic states. The slab's runs have no spin.", "slab": "The slab was cut from the bulk crystal, with 4 atomic layers. The lowest 2 are held at the bulk's places. The best arrangements from annealing with the learned potential PET-MAD-S were at most 0.01 eV lower in DFT. Its cell has 64 W and 32 N, and one adsorbate on one side, which is 0.68 per nm².", "search": "The learned potential PET-MAD with D3 and another learned potential proposed poses from 208 starts and 48 further moves. DFT took a few steps in 12 trials, and went on to relax 3. The search was for the whole molecule, and didn't look for its reactions, whose products may lie much lower. Starts were put in contact, so a barrier may lie between the gas and a structure here.", "known_errors": "Against 5 measured energies of small molecules on RuO₂, IrO₂ and TiN, r²SCAN+rVV10 failed our check. It missed them by 0.47 eV on average (41% of their mean), mostly binding too strongly. The other methods' errors in the energies were 31% in rev-vdW-DF2, 17% in vdW-DF2 and 36% in RPBE. None of those adsorbates had P. Against the RPA on its own structures, on Cu, Ru, Mo and TiN, r²SCAN+rVV10 bound molecules more strongly by 0.42 eV on average (44%, in 38 cases), and atoms and radicals by 0.45 eV (12%, in 17). rev-vdW-DF2 did so by 21% and 13%. In 70 random cases, two searches that were at least as thorough as this one differed by over 0.05 eV in five (by up to 1.2 eV, or about 50%), and in a sixth only one of them found a minimum with the molecule whole. So a lower structure is missed in a few per cent or more. In 25 cases, 1.3 to 2 times the area moved the energy by 0.02 eV on average (1%), and 0.19 at most. On ten metallic faces two more held layers moved CO's and O's energies by 0.06 eV on average (2%), and by 0.13 at most.", "notes": ["This ordered crystal is a model of the cubic phase, whose N atoms are disordered.", "The energies here count from a higher, metastable form."], "adsorption_energy_eV": {"r²SCAN+rVV10": -1.58, "rev-vdW-DF2": -1.44, "vdW-DF2": -1.16, "RPBE": -0.93}, "agreement": "The 4 functionals agree on the sign. They span 0.65 eV, or 41% of r²SCAN+rVV10's value.", "lower_product_from_another_start": {"about": "So in r²SCAN+rVV10 the whole adsorbate is at best metastable. The barrier to this wasn't calculated and may be high, and other products may lie lower.", "binding": "It is split into P (bonded to the surface's W) and 3 × H (bonded to the surface's W). Within the adsorbate 3 P–H bonds opened.", "energy_from_the_same_zero_eV": {"r²SCAN+rVV10": -3.93, "rev-vdW-DF2": -3.48, "vdW-DF2": -2.84, "RPBE": -2.83}}, "log10_of_the_desorption_rate_per_s": {"about": "Only an estimate, which takes the binding energy for the barrier. Its prefactor of 1e15 per second is assumed, and could be off by two or three powers of ten. Each 0.1 eV of error in the energy is about another, and r²SCAN+rVV10 mostly binds too strongly, so the true rate is probably higher, and may lie outside the range. A reaction may come first.", "150 °C": {"r²SCAN+rVV10": -4, "range_over_the_functionals": [-4, 4]}, "300 °C": {"r²SCAN+rVV10": 1, "range_over_the_functionals": [1, 7]}}, "in_r²SCAN+rVV10": {"geometry": {"about": "A bond here is a distance within 0.4 Å of the sum of two covalent radii, or 0.3 Å with H.", "binding": "Its P is bonded to 1 W of the surface.", "bonds_to_the_surface": {"adsorbate P (which had bonds to 3 H) to surface W (which had 3 N among its neighbours)": {"ang": [2.47], "bond_index_ICOBI": [0.65]}}, "height_of_its_lowest_P_over_the_outermost_N_and_W_ang": 2.4, "its_most_changed_bonds_free_and_adsorbed_ang": {"P–H": [[1.419, 1.413], [1.419, 1.417], [1.419, 1.417]]}, "angles_free_and_adsorbed_deg": {"at its bonded P": [[92.8, 92.8, 92.8], [96.5, 98.3, 98.4]]}, "largest_move_in_the_slab_but_for_H_ang": {"N": 0.11}, "shortest_distance_to_its_periodic_images_ang": 10.06}, "parts_of_the_energy_eV": {"straining_the_slab": 0.16, "straining_the_adsorbate": 0.04, "joining_the_two_in_those_shapes": -1.78}, "rVV10's_term_within_the_whole_eV": -0.23, "bader_charges_e": {"net_on_the_adsorbate's_atoms": -0.03, "at_its_closest_bonds_before_and_after": {"adsorbate P (which had bonds to 3 H)": [1.52, 1.52], "surface W (which had 3 N among its neighbours)": [1.0, 0.99]}}, "dipole_of_the_free_adsorbate_debye": 0.64, "work_function_clean_and_covered_eV": [3.88, 3.55], "d_band_centre_of_the_clean_site_from_the_fermi_level_eV": {"W": -0.34}, "vibrations": {"about": "Harmonic and unscaled. The slab is fixed but for atoms bonded to the adsorbate (unless 6.5 or more times as heavy as their partner), so some modes are partly the slab's. The zero-point change is with all of it fixed. The adsorbed list has only modes with over 12% of their kinetic energy on the adsorbate. Modes against the surface are rough, and those under 100 cm⁻¹ aren't listed.", "free_per_cm": [2404, 2403, 2392, 1132, 1132, 1000], "adsorbed_per_cm": [2412, 2378, 2359, 1127, 1061, 1002, 542, 503, 289, 170, 118], "change_of_zero_point_energy_on_adsorption_eV": 0.09}, "other_relaxed_structures": [{"binding": "Its P is bonded to 1 W of the surface.", "closest_bonds": ["adsorbate P (which had bonds to 3 H) to surface W (which had 2 N among its neighbours), 2.46 Å"], "energy_from_the_same_zero_eV": -1.49}], "structure": {"about": "In Å, from the slab's nearest atom, with z along the outward normal.", "cell_ang": [[12.103, 0.0, 0.0], [0.0, 12.103, 0.0], [0.0, 0.0, 23.0]], "adsorbate": ["P -0.09 -0.10 2.46", "H -0.45 1.02 3.25", "H -1.03 -1.02 2.97", "H 1.02 -0.50 3.24"], "nearest_atoms_of_the_slab": ["W 0.00 0.00 0.00", "N -1.56 -1.56 0.09", "N 1.53 1.54 0.16", "W -3.04 -0.03 -0.17", "W -0.03 -3.04 -0.17", "W 3.03 -0.01 -0.17", "W -0.01 3.03 -0.17", "W -3.10 -3.10 -0.07", "N -0.02 -0.02 -2.13", "W 2.99 -3.04 -0.07"]}}, "as_the_other_functionals_relaxed_it": {"rev-vdW-DF2": {"lattice_longer_by_percent": 0.4, "bond_from_its_P_to_W_ang": 2.48}, "vdW-DF2": {"lattice_longer_by_percent": 2.9, "bond_from_its_P_to_W_ang": 2.55, "note": "Relaxed again without the adsorbate, its slab ended 0.08 eV below its first form in this functional, and its energies count from that lower one."}, "RPBE": {"lattice_longer_by_percent": 1.2, "bond_from_its_P_to_W_ang": 2.5}}, "orbital_levels_from_the_vacuum_eV": {"about": "An empty level within 1.2 eV of the vacuum is left out.", "r²SCAN+rVV10": {"free_adsorbate": {"highest_filled": -6.95}}}, "runs_below": "They are those on the slab with its adsorbate, and any that ran out of memory. The references' had like inputs, and are left out with their warnings. The first steps were stopped after six on purpose, which the DFT code can call a failure.", "run_times": ["relaxations with a learned potential, and not DFT (100 atoms): 21 s on one shared H100.", "search for poses with the learned potential PET-MAD-S 1.6.0 and D3 (100 atoms): 882 s on 16 vCPUs (Intel Xeon).", "r²SCAN+rVV10 first steps from several poses in the DFT code, 4 runs (100 atoms): 725 to 1,533 s each on 8 vCPUs (AMD EPYC, Intel Xeon).", "r²SCAN+rVV10 relaxation (100 atoms): 554 s on 8 vCPUs (Intel Xeon).", "r²SCAN+rVV10 forces at displaced structures, for vibrations, in the DFT code (100 atoms): 3,032 s on 8 vCPUs (Intel Xeon).", "r²SCAN+rVV10 single point, 3 runs (100 atoms): 262 to 521 s each on 16 vCPUs (AMD EPYC, Intel Xeon).", "rev-vdW-DF2 relaxation, 2 runs (100 atoms): 322 to 591 s each on 8 vCPUs (Intel Xeon).", "rev-vdW-DF2 single point, 2 runs (100 atoms): 65 to 85 s each on 16 vCPUs (AMD EPYC).", "vdW-DF2 relaxation, 2 runs (100 atoms): 377 to 470 s each on 8 vCPUs (AMD EPYC, Intel Xeon).", "vdW-DF2 single point, 2 runs (100 atoms): 101 to 157 s each on 16 vCPUs (AMD EPYC, Intel Xeon).", "RPBE relaxation, 2 runs (100 atoms): 354 to 542 s each on 8 vCPUs (Intel Xeon).", "RPBE single point, 2 runs (100 atoms): 83 to 84 s each on 16 vCPUs (AMD EPYC)."]}